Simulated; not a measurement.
{"formula": "CsUWO6", "space_group": "Imma", "property": "relaxed structure and formation energy", "method": {"name": "r²SCAN+U (U = 1 eV on uranium and 3 eV on W)", "program": "dft", "known_error": "On oxides and halides of Ce and uranium in our tests, it missed measured formation enthalpies by 0.04 eV per atom on average."}, "notes": ["A learned potential took the relaxation's first steps, and DFT finished it. No distortion of lower symmetry was looked for, except any that an order of spins or orbitals brings, so the crystal may be unstable against one.", "The values with spin–orbit coupling rest on a further run, with no atom moved and the spins started along c. All the others leave it out.", "The hull is built from a list of measured and predicted phases of these elements, in the same method. Most of those were relaxed by a learned potential and then loosely by DFT, which in a few left the potential's cell as it was.", "The energies of the metals with a U, and of O₂, F₂ and Cl₂, each have a shift that is fitted to measured formation enthalpies.", "A label such as O1 counts that element's sites, in the structure's order.", "The formation energy is relative to bcc Cs, uranium's fitted energy, W's fitted energy and O₂'s fitted energy.", "Our list of phases has no other structure of this formula, so none was compared.", "The moments on uranium are the spins alone, without the orbital moment, which opposes the spin and is usually as large or larger. The real moments on uranium, and their order, may be quite different, or they may vanish.", "Uranium has no stable isotope, so this crystal is radioactive.", "Its gap is called direct or indirect in the zone of the magnetic cell, which is twice as large as the crystal's primitive cell and folds its bands.", "The formation energy isn't corrected for spin–orbit coupling.", "In our tests on UO₂, CeO₂ and CeF₃, the gap in r²SCAN+U was about 1 to 3 eV too narrow (against the measured gaps in Chen and Kaltsoyannis, J. Phys. Chem. C 126, 11426, 2022; Lukens et al., Chemical Science, 2023; and Itoh et al., Journal of Luminescence, 2009).", "With spin–orbit coupling a gap in r²SCAN+U is usually too narrow, so it needn't be nearer the real one than the gap without.", "r²SCAN+U can choose the wrong magnetic order, or give one to a crystal that really has none."], "caution": "Some of these results are doubtful; see the notes after them.", "values": {"formation_energy_eV_per_atom": -2.774, "energy_above_hull_meV_per_atom": 0, "band_gap_eV": 1.53, "gap_is_direct": true, "least_direct_gap_eV": 1.53, "density_g_per_cm3": 6.86, "volume_Å3_per_atom": 17.5, "magnetic_order": "antiferromagnetic", "kind_of_order_is_decided_in_this_method": true, "net_moment_μB_per_formula_unit": 0.0, "band_gap_with_spin_orbit_eV": 1.28, "dimensions_of_bonding": 3, "is_polar": false, "nearest_neighbours_Å": {"W–O": 1.91, "U–O": 2.12, "Cs–O": 3.33}, "neighbours": {"Cs": "12 O at 3.33 to 3.74 Å [6 more O at 4.03 to 4.05 Å]", "U": "6 O (2 at 2.12 and 4 at 2.16 Å) [UO₆ octahedron]", "W": "6 O (4 at 1.91 and 2 at 1.92 Å) [WO₆ octahedron]", "O1": "2 W at 1.92 Å (151° apart) and 1 Cs at 3.49 Å", "O2": "2 U at 2.12 Å (134° apart) and 3 Cs (1 at 3.33 and 2 at 3.74 Å)", "O3": "1 W at 1.91 Å, 1 U at 2.16 Å and 2 Cs at 3.37 and 3.71 Å"}, "shortest_distances_of_other_pairs_Å": {"W–W": 3.71, "U–W": 3.82, "U–U": 3.91}, "lowest_mixture_of_other_formulas": [{"formula": "U2O5", "space_group": "C2/c", "share_of_atoms": 0.389, "formation_energy_eV_per_atom": -3.477, "structure_is_by_analogy": true}, {"formula": "Cs6W11O36", "space_group": "R-3c", "share_of_atoms": 0.368, "formation_energy_eV_per_atom": -2.316}, {"formula": "Cs2WO4", "space_group": "Pnma", "share_of_atoms": 0.243, "formation_energy_eV_per_atom": -2.317, "structure_is_from": "the Materials Project"}], "energy_above_that_mixture_meV_per_atom": -6}, "structure": {"cell": {"a": 7.43, "b": 7.823, "c": 10.841}, "sites": [["Cs", "4e", 0, 0.25, 0.6166], ["U", "4a", 0, 0, 0], ["W", "4c", 0.25, 0.25, 0.25], ["O", "4e", 0, 0.25, 0.295], ["O", "4e", 0, 0.25, 0.9242], ["O", "16j", 0.2052, 0.0768, 0.13]], "relaxed_in": "r²SCAN+U (U = 1 eV on uranium and 3 eV on W)", "before_relaxation": {"source": "a calculated one from the Alexandria database", "space_group": "Imma", "cell": {"a": 7.529, "b": 7.876, "c": 10.972}, "sites": [["Cs", "4e", 0, 0.25, 0.6203], ["U", "4a", 0, 0, 0], ["W", "4c", 0.25, 0.25, 0.25], ["O", "4e", 0, 0.25, 0.2981], ["O", "4e", 0, 0.25, 0.9264], ["O", "16j", 0.2021, 0.0746, 0.1295]]}}, "notes_on_the_results": {"notes": ["Through its 6 O, U shares corners with 2 U (U–O–U 134°) and 4 W. Through its 6 O, W shares corners with 4 U and 2 W (W–O–W 151°). That count leaves out Cs.", "Occupations of the f and d shells' natural orbitals, out of 1 for each spin, with U = 1 eV on uranium and 3 eV on W: U, majority 1.00, 0.25, 0.21, 0.20, 0.08 × 2, 0.07 and minority 0.18, 0.16, 0.15, 0.08 × 2, 0.07, 0.00; W, 0.40, 0.39, 0.33 × 2, 0.32 in both spins. These 5f orbitals are found without spin–orbit coupling, which would mix them, so the real states are combinations of them.", "The electrons with a U may settle in several states, and this is the lowest that a search found in this cell.", "Its band edges weren't searched for again with spin–orbit coupling, so its gap with that may be too wide."]}, "run_times": {"relaxation_and_ground_state": ["The learned potential PET-OMat, first guess at the structure, which DFT may not use (18 atoms): 9 s on 4 vCPUs (Intel Xeon).", "r²SCAN+U single point, 10 runs: from 27 s (18 atoms, 3×3×3 k-mesh, light settings) to 78 s (36 atoms, 8 k-points, spin-polarised, light settings) on 4 vCPUs (Intel Xeon), summing to 9.4 min.", "r²SCAN+U single point, 9 runs (spin-polarised): from 20 s (36 atoms, 24 k-points, light settings) to 68 s (36 atoms, 64 k-points) on 16 vCPUs, summing to 5.9 min.", "r²SCAN+U search for the lowest filling of the orbitals, 2 runs (spin-polarised, light settings): 63 s (36 atoms, 4 k-points) and 5.3 min (18 atoms, 2×2×2 k-mesh) on 4 vCPUs (Intel Xeon).", "r²SCAN+U relaxation (18 atoms, 3×3×3 k-mesh, spin-polarised, 7 steps): 1.9 min on 16 vCPUs (Intel Xeon).", "r²SCAN+U single point with band energies, 3 runs (36 atoms, spin-polarised): from 21 s (12 k-points, bands at 12 k-points) to 63 s (64 k-points, bands at 31 k-points) on 16 vCPUs, summing to 2.5 min.", "r²SCAN+U+SOC single point with band energies (36 atoms, 12 k-points, bands at 12 k-points): 8.9 min on 16 vCPUs (Intel Xeon).", "Together these used 6.2 vCPU-hours."]}}